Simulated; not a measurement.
{"formula": "W3Mo", "space_group": "P4/mmm", "property": "shifts of the vibrations at Γ with pressure", "method": {"name": "harmonic modes at Γ, from force constants by perturbation theory in r²SCAN, in cells with 2% less and more volume, with the shape and atoms relaxed", "program": "The DFT code, with our own scripts for the modes and their slopes", "known_error": "In our only test on a metal, Sb, the slope was nearly twice the measured one, while in 14 insulators without moments, half of 62 measured slopes, all under 10 cm⁻¹ per GPa, were met within 0.4."}, "notes": ["A Grüneisen parameter is −d ln ν/d ln V, and a slope is that times the frequency over the bulk modulus, both at zero pressure and 0 K.", "In our tests, two codes' Grüneisen parameters differed by up to 0.15 for lines above 170 cm⁻¹, and mostly by up to 0.4 for those from 90 to 150, and none under 90 was compared. For a line near 90 cm⁻¹ that pressure softens fast, they were −5.9 and −4.4.", "In our tests on 20 non-magnetic metals in r²SCAN, 1.5 times the k-points along each axis changed the highest line's Grüneisen parameter by 3% or less in 18, and by 10 and 14% in the other two.", "The k-points can move a metal's low modes far: in our tests a denser mesh raised one by half in one metal, and made a large imaginary one real in another.", "The values leave out spin–orbit coupling."], "caution": "Some of these results are doubtful; see the notes after them.", "structure": {"cell": {"a": 4.475, "c": 3.164}, "sites": [["W", "1a", 0, 0, 0], ["W", "2e", 0, 0.5, 0.5], ["Mo", "1c", 0.5, 0.5, 0]], "relaxed_in": "r²SCAN", "starting_structure": "a calculated one from the Alexandria database"}, "values": {"highest_mode_slope_cm-1_per_GPa": 1.7, "highest_mode_gruneisen_parameter": 2.04, "least_gruneisen_parameter_of_modes_from_50_cm-1": 1.1, "modes": [{"frequency_cm-1": 118, "symmetry": "B2u", "allowed_in": "neither Raman nor infrared", "gruneisen_parameter": 2.2, "slope_cm-1_per_GPa": 0.8, "kinetic_energy_and_motion": "W 100%"}, {"frequency_cm-1": 141, "symmetry": "A2u", "allowed_in": "infrared", "gruneisen_parameter": 2.2, "slope_cm-1_per_GPa": 1.0, "kinetic_energy_and_motion": "W 64%, Mo 36%"}, {"frequency_cm-1": 157, "symmetry": "Eu", "allowed_in": "infrared", "gruneisen_parameter": 1.1, "slope_cm-1_per_GPa": 0.6, "kinetic_energy_and_motion": "W 98%"}, {"frequency_cm-1": 185, "symmetry": "A2u", "allowed_in": "infrared", "gruneisen_parameter": 1.76, "slope_cm-1_per_GPa": 1.1, "kinetic_energy_and_motion": "W 51%, Mo 49%"}, {"frequency_cm-1": 186, "symmetry": "Eu", "allowed_in": "infrared", "gruneisen_parameter": 1.95, "slope_cm-1_per_GPa": 1.2, "kinetic_energy_and_motion": "W 80%, Mo 20%"}, {"frequency_cm-1": 249, "symmetry": "Eu", "allowed_in": "infrared", "gruneisen_parameter": 2.04, "slope_cm-1_per_GPa": 1.7, "kinetic_energy_and_motion": "Mo 63%, W 37%"}], "bulk_modulus_GPa": 307, "percent_change_of_axes_for_1_percent_of_volume": {"a": 0.33, "c": 0.33}}, "ground_state": {"method": "r²SCAN", "program": "dft", "energy_above_hull_meV_per_atom": 3, "magnetic_order": "none"}, "notes_on_the_results": {"notes": ["If it's really a metal, free electrons largely hide the infrared lines.", "A separate calculation of its harmonic spectrum, by frozen waves, found no imaginary mode at its own wavevectors."]}, "run_times": {"this_property": ["r²SCAN relaxation in a fixed cell, 5 runs (4 atoms, 3,328 k-points, 1 step): 6 to 8 s each on 16 vCPUs (AMD EPYC), summing to 33 s.", "r²SCAN DFPT Γ-point phonons with their ground state, 3 runs (4 atoms, 3,146 k-points): 4.0 to 5.3 min each on 16 vCPUs (AMD EPYC), summing to 14 min.", "Together these used 3.8 vCPU-hours."]}}